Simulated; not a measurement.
{"formula": "La4PdIn12", "space_group": "Im-3m", "property": "relaxed structure and formation energy", "method": {"name": "r²SCAN", "program": "dft", "known_error": "On alloys and other crystals with few anions or none in our tests, it missed measured formation enthalpies by 0.05 eV per atom and volumes by 1.5% on average. Its competing phases and elements may have used any of our builds. Put on one zero, their energies agreed within 0.13 meV per atom in nine of ten, but about one magnetic run in fifty ended in another state."}, "notes": ["A learned potential took the relaxation's first steps, and DFT finished it. No distortion of lower symmetry was looked for, except any that an order of spins or orbitals brings, so the crystal may be unstable against one.", "The hull is built from a list of measured and predicted phases of these elements, in the same method. Most of those were relaxed by a learned potential and then loosely by DFT, which in a few left the potential's cell as it was.", "In our tests the cohesive energies of 22 transition metals missed by 0.4 eV per atom on average, and a compound carries its elements' errors in proportion.", "The states at the Fermi level are averaged over about 0.1 eV.", "A label such as In1 counts that element's sites, in the structure's order.", "The formation energy is relative to double hcp La, fcc Pd (ferromagnetic in r²SCAN, unlike the real metal; the moments lower that metal by about 10 meV per Pd atom) and tetragonal In.", "Our list of phases has no other structure of this formula, so none was compared."], "structure": {"cell": {"a": 9.597}, "sites": [["La", "8c", 0.25, 0.25, 0.25], ["Pd", "2a", 0, 0, 0], ["In", "12d", 0.25, 0, 0.5], ["In", "12e", 0.285, 0, 0]], "relaxed_in": "r²SCAN", "before_relaxation": {"source": "a calculated one from the Alexandria database", "space_group": "Im-3m", "cell": {"a": 9.626}, "sites": [["La", "8c", 0.25, 0.25, 0.25], ["Pd", "2a", 0, 0, 0], ["In", "12d", 0.25, 0, 0.5], ["In", "12e", 0.285, 0, 0]]}}, "values": {"formation_energy_eV_per_atom": -0.637, "energy_above_hull_meV_per_atom": 0, "cohesive_energy_eV_per_atom": 3.5, "band_gap_eV": 0.0, "states_at_fermi_level_per_eV_per_atom": 0.25, "unenhanced_sommerfeld_coefficient_mJ_per_K2_per_mol_of_atoms": 0.58, "density_g_per_cm3": 7.67, "volume_Å3_per_atom": 25.99, "magnetic_order": "none", "dimensions_of_bonding": 3, "is_polar": false, "nearest_neighbours_Å": {"Pd–In": 2.73, "In–In": 3.16, "La–In": 3.39}, "neighbours": {"La": "12 In (6 at 3.39 and 6 at 3.41 Å) [cuboctahedron]", "Pd": "6 In at 2.73 Å [octahedron]", "In1": "8 In (4 at 3.16 and 4 at 3.39 Å) and 4 La at 3.39 Å [cuboctahedron]", "In2": "1 Pd at 2.73 Å, 4 In at 3.16 Å and 4 La at 3.41 Å"}, "lowest_mixture_of_other_formulas": [{"formula": "LaIn3", "space_group": "P6_3/mmc", "share_of_atoms": 0.729, "formation_energy_eV_per_atom": -0.598, "structure_is_by_analogy": true}, {"formula": "LaPdIn4", "space_group": "Cmcm", "share_of_atoms": 0.141, "formation_energy_eV_per_atom": -0.636, "structure_is_by_analogy": true}, {"formula": "La5Pd6In11", "space_group": "Cmmm", "share_of_atoms": 0.129, "formation_energy_eV_per_atom": -0.775, "structure_is_by_analogy": true}], "energy_above_that_mixture_meV_per_atom": -10}, "notes_on_the_results": {"notes": ["The relaxed crystal is itself among the listed phases, one from Alexandria.", "No moments survive from a start with parallel spins."]}, "run_times": {"relaxation_and_ground_state": ["The learned potential PET-MAD, first guess at the structure, which DFT may not use (17 atoms): 13 s on 4 vCPUs (AMD EPYC).", "r²SCAN single point, 4 runs (17 atoms): from 10 s (5×5×5 k-mesh, light settings) to 22 s (6×6×6 k-mesh) on 4 vCPUs (AMD EPYC), summing to 60 s.", "r²SCAN relaxation (17 atoms, 5×5×5 k-mesh, 5 steps): 10 s on 16 vCPUs (AMD EPYC).", "r²SCAN single point with band energies (17 atoms, 5×5×5 k-mesh, bands at 29 k-points): 12 s on 16 vCPUs (AMD EPYC).", "Together these used 11 vCPU-minutes."]}}